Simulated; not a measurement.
{"step": "SiCl2CH3* → SiClCH3* + Cl*", "face": "CoSi(100)", "about": "Part of a network of reactions for the thermal atomic layer deposition of CoSi on itself. The slab was cut from the crystal at rev-vdW-DF2's lattice (a = 4.419 Å), and is 7.5 Å thick, with its lowest 50% of atoms held and Co and Si outermost. In rev-vdW-DF2 it had the lowest surface energy, by only 1 to 3%, of 29 endings of 6 low-index faces that aren't polar, each in its smallest cell, at chemical potentials midway between those of the film's equilibria with its two neighbouring solids. In rev-vdW-DF2's tests of this slab with Cl, CO and an adatom, a finer k-mesh than the energies' moved an energy of adsorption by up to 0.008 eV (0.5%), a wider cell (where the site was the same) by 0.005 eV (0.3%), and more held layers by 0.01 eV (0.7%), where the percentages are of those energies' mean size. The clean slab has no moment in rev-vdW-DF2, but r²SCAN+rVV10 has a magnetic state that is 20 meV an atom lower, which isn't used.", "method": "Plane-wave PAW DFT in our DFT code. rev-vdW-DF2 made the structures and vibrations, from starts that learned potentials proposed, and r²SCAN+rVV10, optB88-vdW and RPBE are single points on those structures. optB88-vdW is close kin to rev-vdW-DF2, so their agreement shows little, and RPBE has no dispersion, so it binds large fragments too weakly. A star marks what is adsorbed. Each fragment is alone in its cell on a clean face, where a film that grows is crowded and rough. Energies are electronic, with no zero-point energy unless they say so. The slab is Co48Si48, with its lowest 48 atoms held, in a cell of 1.17 nm² by 25 Å, with a dipole correction. Its k-mesh is 2×2 shifted for structures and 3×3 for energies, which are extrapolated from a Gaussian smearing of 0.2 eV. Each energy had a search for lower electronic states. rev-vdW-DF2's also tested for a magnet, and the other methods have spin only where it found one. Wavenumbers are with the slab held still, so by the reduced mass the stretch of a bond to one of its atoms is too low, by up to about half where that atom is much the lighter. Reactants and products are each at their lowest found, and apart, from runs that aren't among those timed here. Atoms count as bonded within 1.22 times the sum of their covalent radii plus 0.1 Å, and hollows of different stacking aren't told apart.", "search": "The learned potential PET-MAD began 18 scans and 40 guesses with the bonds half made, and refined the lowest, which it also tried at 24 other places. Another learned potential climbed from 32 copies of the lowest tops. DFT tried 4 of the lowest paths, and a lower one may exist. Moves between sites and conformers are taken to be faster than the step. One calculator jumped between all these structures, which is the likely cause of any warning on its trajectory's energy.", "known_errors": ["Against 15 barriers of small molecules on Ru, Rh, Ir and NiAl, derived from measurements (three are those of functionals that match molecular beams, one of them RPBE), the mean absolute error was 0.41 eV (46% of the mean size) in rev-vdW-DF2, 0.50 (55%) in r²SCAN+rVV10, 0.35 (39%) in optB88-vdW and 0.16 (18%) in RPBE. On average rev-vdW-DF2 put the 7 from the gas 0.56 eV (77%) too low, the 5 splittings on the surface 0.29 eV (31%) too low and the 3 recombinations 0.28 eV (22%) too high. In rev-vdW-DF2, 29 differences between them of over 0.2 eV (0.87 on average) were 58% off, and 86% had the right sign. So rev-vdW-DF2 missed our pass mark (0.2 eV and 25%, with differences under 50% off and 85% right in sign). RPBE met it. Trends between faces are barely tested. No measured case had a halogen, a precursor or a large ligand, or was on Mo or a silicide.", "A random 162 steps were searched again on PET-MAD alone, about three times as hard and from another seed. In rev-vdW-DF2 its top was over 0.1 eV lower (about 14% of a typical barrier) in 24, and that much higher in 11. Only 10 of the lower ones were converged saddles that lead to the products, and those were at most 0.5 eV lower.", "As a test of the program alone, VASP made r²SCAN+rVV10 single points on the same structures for 1099 steps of smaller fragments without spin. Its barriers differed from our DFT code's by a mean 0.004 eV (0.6% of their mean size), and by at most 0.03."], "outcome": "The top is a saddle that was converged on DFT's forces, with a negative curvature along its mode. DFT relaxations from its two sides gave the structures before and after it. Those could stop at 0.05 eV/Å, so either may be a shelf and no true minimum.", "top_above_the_reactants_eV": {"rev-vdW-DF2": 0.14, "r²SCAN+rVV10": 0.1, "optB88-vdW": 0.14, "RPBE": 0.1, "range": "0.04 eV, 33% of their mean size (0.04 eV without RPBE)"}, "reaction_energy_eV": {"rev-vdW-DF2": 0.03, "r²SCAN+rVV10": -0.12, "optB88-vdW": 0.17, "RPBE": 0.17, "range": "0.29 eV, 237% of their mean size (0.29 eV without RPBE)", "signs": "differ"}, "rates": {"about": "By transition-state theory, at kT/h over the highest in free energy of the top and the two sides, with no tunnelling, diffusion or count of equivalent paths. Where two fragments meet, a constant is per site, and is to be multiplied by both coverages. The adsorbate's atoms vibrate harmonically on a rigid slab, with imaginary modes and those under 50 cm⁻¹ raised to that, which understates the entropy of what is loosely bound.", "°C": [200, 300, 400], "forward": {"rev-vdW-DF2_zero_point_change_to_the_top_eV": -0.02, "rev-vdW-DF2_prefactor_over_the_top_at_300_°C_per_s": "7.8e+12", "log10_rate_constant_per_s": {"rev-vdW-DF2": [11.6, 11.8, 12.0], "r²SCAN+rVV10": [11.9, 12.1, 12.3], "optB88-vdW": [11.1, 11.5, 11.7], "RPBE": [11.1, 11.5, 11.8], "range": [0.8, 0.6, 0.6], "range_without_RPBE": [0.8, 0.6, 0.6]}}, "backward": {"rev-vdW-DF2_zero_point_change_to_the_top_eV": -0.01, "rev-vdW-DF2_prefactor_over_the_top_at_300_°C_per_s": "1.2e+13", "log10_rate_constant_per_s": {"rev-vdW-DF2": [12.0, 12.2, 12.3], "r²SCAN+rVV10": [10.8, 11.2, 11.5], "optB88-vdW": [13.0, 13.1, 13.1], "RPBE": [13.0, 13.1, 13.1], "range": [2.2, 1.9, 1.6], "range_without_RPBE": [2.2, 1.9, 1.6]}}}, "in_rev-vdW-DF2": {"apart": {"SiCl2CH3*": "Si to 1 Co; Cl to 1 Co", "SiClCH3*": "Si to 2 Co and 3 Si; Cl to 1 Co", "Cl*": "Cl to 1 Co and 1 Si"}, "along_the_path": {"before": {"eV_against_the_top_on_the_structures_mesh": -0.08, "parting_Si5–Cl6_Å": 2.25, "bonded": "Si to 1 Co; Cl to 1 Si"}, "top": {"eV_against_the_top_on_the_structures_mesh": 0.0, "parting_Si5–Cl6_Å": 2.67, "bonded": "Si to 1 Co and 1 Si; Cl to 1 Si"}, "after": {"eV_against_the_top_on_the_structures_mesh": -0.04, "parting_Si5–Cl6_Å": 3.19, "bonded": "Si to 1 Co; Cl to 1 Co and 1 Si"}}, "at_the_top": {"bonds_to_the_slab_Å": {"Si5–Co(s)": [2.14], "Si5–Si(s)": [2.9], "Cl6–Si(s)": [2.32]}, "own_bonds_Å": {"C1–H2": 1.1, "C1–H3": 1.1, "C1–H4": 1.1, "C1–Si5": 1.87, "Si5–Cl6": 2.67, "Si5–Cl7": 2.09}, "bader_charge_e": -0.24, "bader_charges_e": {"C1": -0.73, "H2": 0.03, "H3": 0.04, "H4": 0.03, "Si5": 1.77, "Cl6": -0.65, "Cl7": -0.75}, "work_function_eV": {"clean": 4.79, "with_it": 4.77}, "d_band_centre_of_the_bonded_atoms_when_clean_eV": -1.05, "largest_move_of_a_slab_atom_Å": 0.08, "wavenumbers_cm-1": "76i 29 50 69 104 138 140 171 183 228 294 496 684 733 780 1217 1385 1389 2937 3012 3044", "structure_Å": "C1 0.00 0.00 3.30; H2 0.96 -0.46 3.56; H3 -0.58 0.16 4.21; H4 0.20 0.96 2.81; Si5 -0.87 -1.15 2.11; Cl6 -3.15 0.24 2.19; Cl7 -1.66 -2.68 3.29; Si(s) -2.70 -0.37 0.00; Co(s) -0.59 -1.37 0.00"}}, "notes": ["In optB88-vdW, RPBE the top lies below the reactants or the products, so the barrier is only the rise to the higher of those."], "run_times": ["a search for a fragment's poses with the learned potential PET-MAD (103 atoms): 698 s on 16 vCPUs (AMD EPYC).", "a search for a step's saddles with the learned potential PET-MAD (103 atoms): 1,003 s on 16 vCPUs (AMD EPYC).", "rev-vdW-DF2 search for a saddle and its ends in our DFT code, with the learned potential PET-MAD choosing the steps, 2 runs (103 atoms): 401 to 895 s each on 16 vCPUs (AMD EPYC).", "rev-vdW-DF2 relaxation of a slab in our DFT code (96 atoms): 26 s on 16 vCPUs (AMD EPYC).", "rev-vdW-DF2 single point on a slab in our DFT code, with a search for lower electronic states, 3 runs (96 to 103 atoms): 18 to 779 s each on 16 vCPUs (AMD EPYC).", "r²SCAN+rVV10 single point on a slab in our DFT code, with a search for lower electronic states, 2 runs (96 to 103 atoms): 173 to 316 s each on 16 vCPUs (AMD EPYC).", "optB88-vdW single point on a slab in our DFT code, with a search for lower electronic states, 2 runs (96 to 103 atoms): 42 to 46 s each on 16 vCPUs (AMD EPYC).", "RPBE single point on a slab in our DFT code, with a search for lower electronic states, 2 runs (96 to 103 atoms): 36 to 117 s each on 16 vCPUs (AMD EPYC).", "searches for saddles and their ends with a learned potential, and not DFT (103 atoms): 18 s on one shared H100.", "rev-vdW-DF2 force constants of an adsorbate by finite differences in our DFT code, 2 runs (103 atoms): 301 to 682 s each on 16 vCPUs (AMD EPYC)."]}